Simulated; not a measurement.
{"formula": "Nd2Rh2In", "space_group": "P4/mbm", "property": "orbital make-up of the electronic states", "method": {"name": "r²SCAN, with Löwdin's projections of the states", "program": "our DFT code", "known_error": "In our tests on 61 crystals, our DFT code and VASP agreed within 0.05 eV on a centre and 1 point on a share nine times in ten, but another choice of orbitals often changes a share by 10 to 60% of itself, and typically moves a centre by 0.1 eV, or by 0.3 for an early metal's d and 0.7 for a metal's p."}, "notes": ["Our DFT code projects the states on free atoms' orbitals, made orthogonal by Löwdin's method, and our own script averages over energy, so counts and shares are approximate.", "A shell's centre is the mean energy of the middle 80% of its filled states, over all its element's atoms, and its marks are the means around their 10% and 90% points. Its count includes its share of the bonds, so a formally empty shell has one too.", "Energies are from the Fermi level, and states are counted down to −12 eV, or −17 for Nd 5d, In 5s and In 5p. A shell may have gaps between its marks, so its centre is a mean and needn't be a level. Weight in a distant band can pull a mark far out, and the centre too.", "Densities of states are of both spins, and are converged to about 5%, except beside narrow peaks and in dips. Those at the Fermi level are averaged over about 0.1 eV, so beside a steep edge they take in its tail.", "The rest of the states lies in shells that aren't named, such as most elements' outer s, or in no orbital, as between the atoms. Most metals' empty p shells aren't projected on, so their neighbours' counts and shares take in part of that weight.", "The d shell of Nd is wide enough to take in part of the neighbours' states, so its weight in the filled states and at the Fermi level can be too high.", "These states are calculated without spin–orbit coupling, which would split In 5p.", "The remaining notes are on the crystal's structure and ground state.", "A real form can lie above another if it is made at high pressure or temperature. DFT can also misrank two forms, as r²SCAN puts rutile above anatase, and hcp Co above bcc.", "Nd is calculated as trivalent, with its 4f electrons held in the core, so their moment and levels are left out. Its PAW file is pslibrary's, regenerated with an added f projector that was set by agreement with VASP."], "caution": "The crystal's structure or ground state is in some doubt; see the notes after the results.", "structure": {"cell": {"a": 7.533, "c": 3.979}, "sites": [["Nd", "4g", 0.1733, 0.6733, 0], ["Rh", "4h", 0.3702, 0.8702, 0.5], ["In", "2b", 0, 0, 0.5]], "relaxed_in": "r²SCAN", "starting_structure": "a calculated one from the Materials Project"}, "values": {"filled_shells": {"Nd 5d": {"electrons_per_atom": 2.1, "centre_eV": -2.33, "lower_mark_eV": -4.4, "upper_mark_eV": -0.4}, "Rh 4d": {"electrons_per_atom": 8.5, "centre_eV": -2.15, "lower_mark_eV": -3.2, "upper_mark_eV": -0.9}, "In 5s": {"electrons_per_atom": 1.2, "centre_eV": -5.83, "lower_mark_eV": -6.6, "upper_mark_eV": -2.4}, "In 5p": {"electrons_per_atom": 2.0, "centre_eV": -2.23, "lower_mark_eV": -3.7, "upper_mark_eV": -0.4}}, "states_at_the_fermi_level_per_eV_per_atom": 0.61, "mean_states_per_eV_per_atom_in_ranges_from_the_fermi_level": {"−1.5 to 0 eV": 0.97, "−0.3 to 0 eV": 0.7, "0 to 0.3 eV": 0.62, "0 to 1.5 eV": 0.68}, "shares_at_the_fermi_level_percent": {"Nd 5d": 37, "Rh 4d": 33, "In 5p": 13, "In 5s": 2, "the rest": 14}, "states_at_the_fermi_level_per_eV_per_atom_of_its_element": {"Nd 5d": 0.57, "Rh 4d": 0.51, "In 5s": 0.06, "In 5p": 0.39}}, "ground_state": {"method": "r²SCAN", "program": "our DFT code", "energy_above_hull_meV_per_atom": 25, "magnetic_order_without_4f_moments": "none"}, "notes_on_the_results": {"notes": ["Within 1.5 eV of the Fermi level the density of states, per eV and atom and averaged over about 0.1 eV, is highest (2.08) at −1.40 eV. It stays above half of that from −1.58 to −1.07 eV, which reaches beyond those 1.5 eV. Within 1.5 eV of the Fermi level it is lowest (0.47) at −0.85 eV.", "The remaining notes are on the crystal's structure and ground state.", "The crystal lies 25 meV per atom above another structure of this formula, one from Alexandria in space group Immm."]}, "run_times": {"this_property": ["Our DFT code, r²SCAN single point with density of states (10 atoms, 225 k-points, 1,377-point k-mesh for the density of states): 21 s on 16 vCPUs (AMD EPYC)."]}}